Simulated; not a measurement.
{"formula": "RbPbInBr6", "space_group": "P-31c", "property": "relaxed structure and formation energy", "method": {"name": "r²SCAN+rVV10", "program": "dft"}, "notes": ["A learned potential took the relaxation's first steps, and DFT finished it. No distortion of lower symmetry was looked for, except any that an order of spins or orbitals brings, so the crystal may be unstable against one.", "The values with spin–orbit coupling rest on a further run, with no atom moved. All the others leave it out. In our tests on four compounds of Pb, formation energies lay 0.12 eV per atom below measured enthalpies on average without the coupling, and 0.03 below with it.", "The hull is built from a list of measured and predicted phases of these elements, in the same method. Most of those were relaxed by a learned potential and then loosely by DFT, which in a few left the potential's cell as it was.", "Without spin–orbit coupling, which lowers free atoms of Tl, Pb, Bi and Po, the cohesive energy is too high.", "The formation energy is relative to bcc Rb, fcc Pb, fcc In and solid Br₂.", "Our list of phases has no other structure of this formula, so none was compared.", "Without spin–orbit coupling, the gap in r²SCAN+rVV10 of a halide of Tl or Pb is typically about 10% too narrow."], "values": {"formation_energy_eV_per_atom": -1.223, "energy_above_hull_meV_per_atom": 45, "cohesive_energy_eV_per_atom": 2.94, "band_gap_eV": 3.1, "gap_is_direct": false, "least_direct_gap_eV": 3.24, "density_g_per_cm3": 4.37, "volume_Å3_per_atom": 37.41, "magnetic_order": "none", "formation_energy_with_spin_orbit_eV_per_atom": -1.189, "band_gap_with_spin_orbit_eV": 3.03, "least_direct_gap_with_spin_orbit_eV": 3.17, "dimensions_of_bonding": 3, "is_polar": false, "nearest_neighbours_Å": {"In–Br": 2.69, "Pb–Br": 3.03, "Rb–Br": 3.36}, "neighbours": {"Rb": "6 Br at 3.36 Å [RbBr₆ octahedron]", "Pb": "6 Br at 3.03 Å [PbBr₆ octahedron, angles 76 to 96°]", "In": "6 Br at 2.69 Å [InBr₆ octahedron, angles 87 to 96°]", "Br": "1 In at 2.69 Å, 1 Pb at 3.03 Å and 1 Rb at 3.36 Å"}, "lowest_mixture_of_other_formulas": [{"formula": "RbPb2Br5", "space_group": "I4/mcm", "share_of_atoms": 0.444, "formation_energy_eV_per_atom": -1.324, "structure_is_from": "the Materials Project"}, {"formula": "InBr3", "space_group": "C2/m", "share_of_atoms": 0.296, "formation_energy_eV_per_atom": -1.007, "structure_is_from": "the Materials Project"}, {"formula": "Rb3In2Br9", "space_group": "P6_3/mmc", "share_of_atoms": 0.259, "formation_energy_eV_per_atom": -1.471, "structure_is_from": "Alexandria"}], "energy_above_that_mixture_meV_per_atom": 45}, "structure": {"cell": {"a": 7.503, "c": 13.811}, "sites": [["Rb", "2b", 0, 0, 0], ["Pb", "2c", "1/3", "2/3", 0.25], ["In", "2d", "2/3", "1/3", 0.25], ["Br", "12i", 0.0336, 0.3894, 0.6343]], "relaxed_in": "r²SCAN+rVV10", "before_relaxation": {"source": "a calculated one from the Alexandria database", "space_group": "P-31c", "cell": {"a": 7.601, "c": 14.75}, "sites": [["Rb", "2b", 0, 0, 0], ["Pb", "2c", "1/3", "2/3", 0.25], ["In", "2d", "2/3", "1/3", 0.25], ["Br", "12i", 0.0331, 0.3883, 0.6406]]}}, "notes_on_the_results": {"notes": ["Through its 6 Br, Pb shares edges with 3 In. Through its 6 Br, In shares edges with 3 Pb. That count leaves out Rb.", "No moments survive from a start with parallel spins.", "The band gap is indirect, from a point near k = (0.2, 0.2, 0) to Γ. The least direct gap lies at a point near k = (0.22, 0, 0). Here k is in the reciprocal axes of the conventional cell."], "on_the_method": {"known_error": "On compounds with a large volume per atom in our tests, it missed measured formation enthalpies by 0.06 eV per atom and volumes by 1.7% on average. Its competing phases and elements may have used any of our builds. Put on one zero, their energies agreed within 0.13 meV per atom in nine of ten, but about one magnetic run in fifty ended in another state."}}, "run_times": {"relaxation_and_ground_state": ["The learned potential PET-MAD, first guess at the structure, which DFT may not use (18 atoms): 11 s on 4 vCPUs (AMD EPYC).", "r²SCAN+rVV10 single point, 2 runs (18 atoms): 13 s (12 k-points) and 39 s (18 k-points, spin-polarised) on 4 vCPUs (Intel Xeon).", "r²SCAN+rVV10 relaxation, 2 runs (18 atoms): 14 s (75 k-points, 2 steps) and 20 s (18 k-points, 8 steps) on 16 vCPUs (Intel Xeon).", "r²SCAN+rVV10 single point with band energies, 3 runs (18 atoms, 18 k-points): from 8 s (bands at 29 k-points) to 13 s (bands at 27 k-points) on 16 vCPUs (Intel Xeon), summing to 32 s.", "r²SCAN+rVV10+SOC single point with band energies (18 atoms, 12 k-points, bands at 9 k-points): 22 s on 16 vCPUs (Intel Xeon).", "Together these used 28 vCPU-minutes."]}}